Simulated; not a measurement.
{"formula": "NbO2", "space_group": "P2_1/c", "property": "point defect", "of": {"defect": "O vacancy", "site": ["O", "4e", 0.1242, 0.7281, 0.404]}, "method": {"name": "r²SCAN supercell at one k-point, searched from several starting structures in PBEsol, relaxed in VASP, given its energies by single points in our DFT code, corrected for its size, and set against HSE06's band edges", "program": "VASP 6.6.1 for the supercells' structures, with our DFT code for their energies, our DFT code for the band edges and the permittivity, and pydefect 0.10.1 for the correction", "known_error": "Seven anion vacancies' levels were 0.6 eV from measured ones on average; formation energies were 0.5 eV off for Schottky and Frenkel pairs, nearly all in halides, and a like calculation of neutral oxygen vacancies was 0.8 eV off. All those tests but the oxygen vacancies' had VASP's energies for the supercells, and not our DFT code's. The cells weren't relaxed again in our DFT code, which would usually change the energies only slightly. A capture's relaxation and emission peak are more sensitive to that."}, "notes": ["Charges from +2 to −2 were calculated, in a supercell of 72 atoms whose images lie 9.7 Å apart. There, at one mean-value k-point, away from Γ, VASP relaxed eleven defect structures with PBEsol, and then, with r²SCAN, the best at each charge that the defect held. A relaxation stops, often at its first step in the second functional, once it is predicted to gain under 4 meV more in the first or 8 meV in the second, and that gain is counted. One that runs out of steps may have up to 50 meV left. The size correction (after Kumagai and Oba) uses a static permittivity of 20 to 34 by axis. Of two sites it is on the one that is lowest at a charge of 0, by 0.16 eV in PBEsol. Its other charges were started only there, and on another site its levels may differ.", "O₂ is taken as no richer than at 1000 K and 1 bar, and all else is at 0 K."], "caution": "Some of these results are doubtful; see the notes after them.", "structure": {"cell": {"a": 5.692, "b": 4.845, "c": 5.7, "beta": 116.53}, "sites": [["Nb", "4e", 0.2309, 0.0227, 0.2156], ["O", "4e", 0.1242, 0.7281, 0.404], ["O", "4e", 0.4045, 0.1997, 0.6083]], "relaxed_in": "r²SCAN", "starting_structure": "a calculated one from the Open Quantum Materials Database"}, "values": {"host_band_gap_eV": 1.18, "stable_charges": null, "transition_levels": [{"charges": "+1/0", "above_valence_band_eV": null, "below_conduction_band_eV": null}], "formation_energy_with_fermi_level_at_valence_band_top_eV": {"+2": null, "+1": 1.65, "0": 2.34}, "formation_energy_with_fermi_level_in_mid_gap_eV": 2.24, "growth_for_these_energies": {"favours_the_defect": "most", "chemical_potentials_from_elements_at_0_K_eV": {"O": -3.82}, "in_equilibrium_with": ["solid Nb₂O₃ (structure by analogy)"]}, "opposite_growth": {"chemical_potentials_from_elements_at_0_K_eV": {"O": -3.52}, "in_equilibrium_with": ["solid Nb₁₂O₂₉ from the Materials Project"], "adds_to_formation_energy_eV": 0.29}, "unpaired_electrons": {"+1": 1, "0": 0}, "capture_of_a_carrier": {"charge_before": 0, "captures": "hole", "zero_phonon_line_eV": 0.69, "relaxation_energy_eV": null, "mean_phonon_energy_meV": null, "huang_rhys_factor": null, "classical_barrier_to_nonradiative_capture_eV": null, "emission_peak_if_radiative_eV": null, "emission_width_at_300_K_eV": null}}, "ground_state": {"method": "r²SCAN", "program": "our DFT code", "energy_above_hull_meV_per_atom": 0, "magnetic_order": "none"}, "notes_on_the_results": {"notes": ["Aligned by the mean electrostatic potential, HSE06's valence-band top lies 0.45 eV below r²SCAN's, and its conduction-band bottom 0.33 eV above r²SCAN's, whose gap is 0.40 eV with the supercell's settings. Unless it is said below, a deep level stays put while those edges move, so its depth changes by that edge's shift.", "The formation energies and levels are from single points in our DFT code with r²SCAN, at the same k-point, on the structures that VASP relaxed: the perfect cell's and the defect's at charges of +2, +1 and 0. The elements' energies are our DFT code's too, as the chemical potentials are. The structures, the spins, the orbitals that decide which states count and the relaxation that follows a capture are VASP's. So are r²SCAN's own gap and band edges above.", "At a charge of 0, its 3 nearest Nb (at first 2.01 to 2.08 Å away) move about 0.1 Å inwards. At a charge of +1, with one unpaired electron and 38% of the atoms' spin on one Nb, its 3 nearest Nb (at first 2.01 to 2.08 Å away) move by under 0.05 Å on average.", "At a charge of 0 the defect can capture a hole from the valence-band top, which frees 0.69 eV. The energy that the atoms then give to phonons is uncertain, since before they move the captured carrier may lie partly in a band, so it isn't given, and nor is what follows from it. Any error in HSE06's gap passes into these energies.", "A separate search, for the crystal's doping limits, found this defect lower at a charge of +4, +2 and −1 (for a charged state, that is VASP's energy plus the two codes' difference in this study), though perhaps on another site. So a stable charge or a level may be missing or wrong here.", "At a charge of +2, where it isn't stable, the last carriers may be the band's own, which only so small a cell holds near the defect.", "Another form of this crystal is 1 meV per atom lower, so this one may be unstable to a distortion that this supercell can't hold.", "At some charges this defect may have a lower structure than the one that is described here, on this site or another. So the values that this is likeliest to change aren't given, and the others are for the structures that were found.", "The remaining notes are on the crystal's structure and ground state.", "In r²SCAN, a gap as narrow as this crystal's is often half the real one, or less."]}, "run_times": {"this_property": ["Our DFT code, r²SCAN single point, 5 runs: from 7 s (12 atoms, 64 k-points) to 50 s (71 atoms, 1 k-point, spin-polarised, charged cell) on 4 vCPUs, summing to 2.4 min.", "Our DFT code, HSE06 single point with band energies (12 atoms, 126 k-points, bands at 3 k-points): 90 s on 16 vCPUs (AMD EPYC).", "Our DFT code, r²SCAN single point with band energies (12 atoms, 126 k-points, bands at 4 k-points): 9 s on 4 vCPUs (AMD EPYC).", "Our DFT code, r²SCAN DFPT Γ-point phonons, permittivity and Born charges with their ground state (12 atoms, 160 k-points, further k-points of its own for the field's response): 63 s on 16 vCPUs (AMD EPYC).", "pydefect, finite-size charge corrections, 12 runs: 2 to 3 s each on 4 vCPUs (AMD EPYC), summing to 29 s.", "Its runs, timed or not, include those on the perfect crystal, and any on an element, but not those behind its hull of competing phases."]}}